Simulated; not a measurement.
{"material": "amorphous Si₉₃Zr₇ oxynitride with 76% N", "nominal_atomic_percent": {"N": 44.97, "O": 14.2, "Si": 37.97, "Zr": 2.86}, "how_its_cells_were_made": "The learned potential PET-MAD-S 1.6 cooled 6 melts of about 98 atoms (starting temperature 3800 to 4200 K) at 83 to 92 K/ps, with its pressure corrected to DFT's, to 45% of their starting temperature, and then to 300 K in a few ps. VASP, in r²SCAN+rVV10 without spin, then relaxed each glass's atoms and volume at 0 K. Springs kept the hot anions from pairing. So fast a quench leaves more disorder than a real glass has, and the composition may really crystallise or unmix.", "cell": "Number 2 of 6. One cell's values scatter about the glass's.", "atoms_in_the_cell": {"N": 44, "O": 14, "Si": 37, "Zr": 3}, "structure": {"method": "A learned potential's quench, last relaxed in r²SCAN+rVV10 by our DFT code.", "cubic_cell_side_angstrom": 10.491, "positions_angstrom": {"N": [[4.34, 0.79, 8.59], [0.51, 1.48, 0.02], [10.38, 0.4, 2.66], [5.91, 10.15, 0.21], [0.94, 7.0, 8.5], [4.37, 8.17, 4.22], [6.53, 9.55, 3.19], [8.57, 5.89, 8.97], [2.24, 4.99, 7.04], [7.59, 0.23, 8.28], [7.78, 1.52, 3.53], [9.44, 6.47, 5.43], [9.33, 2.92, 1.8], [3.23, 2.8, 5.07], [5.06, 5.3, 0.67], [5.95, 3.19, 4.43], [3.57, 10.48, 5.95], [1.53, 8.28, 3.29], [0.08, 5.55, 2.83], [1.05, 0.98, 5.56], [3.0, 0.89, 0.38], [0.75, 4.52, 9.06], [7.72, 5.02, 6.57], [3.88, 4.04, 2.83], [4.96, 2.35, 6.91], [2.21, 5.5, 4.47], [5.65, 9.6, 6.59], [7.65, 7.9, 7.35], [2.4, 0.77, 3.43], [3.77, 3.55, 9.38], [1.42, 10.2, 8.5], [1.96, 2.33, 7.85], [3.92, 9.55, 2.0], [2.94, 6.67, 2.16], [8.82, 3.98, 4.27], [3.28, 7.58, 6.5], [8.35, 8.66, 10.07], [8.25, 0.9, 0.73], [0.98, 3.02, 3.49], [7.04, 7.1, 4.6], [9.46, 8.33, 2.3], [7.86, 6.38, 1.43], [3.52, 6.27, 9.11], [5.64, 7.64, 1.97]], "O": [[2.29, 4.52, 0.96], [7.85, 2.1, 6.16], [8.05, 9.96, 5.51], [6.5, 3.14, 1.79], [8.07, 3.1, 8.55], [4.55, 5.06, 5.85], [4.75, 1.5, 2.48], [9.91, 1.4, 7.68], [6.03, 4.8, 8.66], [10.31, 3.84, 6.5], [1.03, 9.4, 0.76], [10.25, 6.75, 0.27], [3.66, 8.98, 9.77], [6.29, 7.14, 9.79]], "Si": [[7.57, 4.63, 8.22], [2.73, 1.13, 5.08], [0.94, 0.94, 7.35], [2.09, 5.71, 8.56], [3.79, 2.38, 8.21], [0.42, 9.21, 2.31], [1.51, 6.45, 3.17], [8.97, 7.59, 0.85], [7.56, 10.26, 10.07], [3.64, 5.23, 1.61], [4.74, 3.45, 5.62], [6.26, 6.52, 0.85], [4.19, 8.84, 5.76], [9.89, 1.36, 1.23], [7.77, 2.16, 1.86], [4.3, 10.42, 10.02], [2.49, 3.84, 3.93], [7.6, 2.8, 4.7], [4.84, 0.58, 6.98], [3.26, 8.21, 2.84], [3.41, 0.66, 2.1], [0.8, 1.29, 3.81], [8.34, 1.73, 7.68], [7.7, 7.42, 9.0], [7.29, 9.53, 6.97], [9.25, 4.82, 5.74], [5.59, 9.34, 1.7], [7.84, 6.73, 6.05], [1.13, 3.82, 7.43], [10.08, 3.91, 3.02], [7.55, 10.46, 4.06], [5.24, 3.01, 2.86], [4.64, 5.05, 9.49], [3.12, 5.91, 5.91], [10.26, 6.03, 9.32], [1.46, 0.11, 10.2], [5.96, 7.92, 3.65]], "Zr": [[8.83, 6.64, 3.36], [1.9, 3.07, 10.28], [2.48, 8.31, 8.34]]}}, "density": {"method": "The volume that VASP's r²SCAN+rVV10 gave after the learned potential's quench.", "known_error": "It was 4% from the measured density (root mean square) in 45 oxide glasses and dense films.", "g_per_cm3": 3.1}, "thermal_conductivity": {"method": "Calculated by the harmonic theory of Allen and Feldman, in r²SCAN+rVV10 without spin, by our plane-wave PAW DFT code. That relaxed the cell's atoms again at its volume, to 0.003 eV/Å, and found its force constants by perturbation theory, at 500 eV and Γ. They were interpolated to 4×4×4 wavevectors, with the long-ranged forces of the Born charges. A mode's diffusivity sums its couplings to the others by the heat flux, and we gave that sum's delta function a Gaussian's standard deviation of 1.8 meV, which is four spacings of the lower half of the modes. The modes have Bose–Einstein statistics, and the structure is frozen at every temperature. Anharmonicity, the long free paths of sound waves, any electrons' heat and a film's interfaces are left out.", "known_error": "It usually reads low, and it failed its check on films. For about 55 bulk oxide glasses at room temperature, it gave a median 0.8 of the measured value, and 0.65 to 1.1 for eight in ten. About a quarter of those were measured as diffusivities, which we multiplied by our own heat capacities. For 19 oxide and nitride films the median was 0.8 too, but that range was 0.5 to 1.6, and it predicted the changes between one laboratory's films no better than assuming none. In–Zn and In–Ga–Zn oxides read 0.45 to 0.75, and no oxide of Hf or Zr could be checked. Other temperatures are nearly unchecked, and the cold values can be much lower still, as Si₃N₄'s was at 100 K.", "cautions": ["Some of these results are doubtful; see the notes after them."], "at_300_k_w_per_m_k": 1.18, "along_x_y_and_z_at_300_k_w_per_m_k": [1.14, 1.21, 1.18], "by_temperature_w_per_m_k": {"100 K": 0.442, "150 K": 0.701, "200 K": 0.904, "250 K": 1.06, "300 K": 1.18, "400 K": 1.34, "500 K": 1.44, "600 K": 1.5}, "notes_on_the_results": {"cautions": ["In this cell, halving or doubling the Gaussian changes the value at 100 K by 16%."]}}, "dielectric_response": {"method": "Perturbation theory in r²SCAN+rVV10 by our DFT code, on a shifted 2×2×2 mesh, with the ions' part from the harmonic modes at Γ. One soft mode can dominate that part in a cell.", "known_error": "These weren't themselves checked against measurements. In 356 oxide cells both constants were a median 2% above those of a method in VASP, whose static constant erred by about 25% against measured oxides. That one was 1.6 to 1.8 times too high for five of nine films with much La or Zr, and only 0.4 to 0.6 of the four highest measured constants, those of Nb₂O₅, SrTa₂O₆, LaLuO₃ and a bismuth borate.", "electronic_dielectric_constant": 3.83, "static_dielectric_constant": 8.05, "mean_born_charges_e": {"N": -2.41, "O": -2.04, "Si": 3.29, "Zr": 4.37}}, "run_times": ["r²SCAN+rVV10 relaxation, perturbation theory with a field and Allen–Feldman sums in our DFT code (98 atoms): 397 s on 16 vCPUs (AMD EPYC)."]}